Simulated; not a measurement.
{"formula": "FeCl3", "space_group": "R-3", "property": "dielectric response", "method": {"name": "r²SCAN+U+rVV10 (U = 2.5 eV on Fe) finite displacements for the vibrations and the Born charges, by forces and Berry phases, and HSE06 perturbation theory for the electronic permittivity, at 0 K, in its magnetic order", "program": "dft", "known_error": "In our tests of this method on magnetic insulators in which HSE06 gave a value, most of them with a U, the electronic permittivity was typically 5% from the measured one (12 crystals, whose mean errors reached 10%), and the static one typically 7% (15, many measured at room temperature, whose mean errors reached 21%), but no tested crystal was made of layers or chains."}, "notes": ["Perturbation theory here doesn't take r²SCAN with spin, so the electronic permittivity is HSE06's, on the same structure.", "The indices and the reflectance, at normal incidence, hold well below the gap and above the vibrations, and the polarisability is by Clausius and Mossotti's relation. A single permittivity is a mean over directions, and the single index and the reflectance follow from the mean electronic permittivity. The principal indices are listed lowest first, and the birefringence is their spread.", "Tensors have x along a and y in the plane of a and b, and a Born tensor is that of the atom at its site's listed position, with a row for each direction of the field.", "The listed frequencies are harmonic, at Γ and transverse, with each degenerate set given once. Stability away from Γ wasn't calculated.", "The remaining notes are on the crystal's structure and ground state.", "In our tests on five chlorides and bromides, the gap in r²SCAN with a U was up to 1.5 eV too narrow.", "r²SCAN+U+rVV10 can choose the wrong magnetic order, or give one to a crystal that really has none."], "values": {"static_permittivity": 8.31, "electronic_permittivity": 4.04, "ionic_permittivity": 4.27, "refractive_index": 2.01, "principal_refractive_indices": [1.821, 2.098, 2.098], "birefringence": 0.277, "reflectance_below_the_gap": 0.113, "electronic_polarisability_Å3_per_formula_unit": 11.1, "static_permittivity_tensor": [[10.6, 0, 0], [0, 10.6, 0], [0, 0, 3.82]], "electronic_permittivity_tensor": [[4.4, 0, 0], [0, 4.4, 0], [0, 0, 3.32]], "born_charges_e": [{"site": "Fe", "mean": 3.18, "tensor": [[3.86, 0, 0], [0, 3.86, 0], [0, 0, 1.81]]}, {"site": "Cl", "mean": -1.06, "tensor": [[-1.63, -0.58, 0.12], [-0.58, -0.94, -0.19], [0.14, -0.22, -0.6]]}], "infrared_active_frequencies_cm-1": [117, 143, 216, 246, 289, 323], "permittivity_that_each_adds": [0.01, 1.95, 0.81, 1.35, 0.0, 0.16], "other_optical_frequencies_cm-1": [101, 106, 145, 173, 192, 253, 285, 310], "highest_polar_longitudinal_frequency_cm-1": 346}, "structure": {"cell": {"a": 6.071, "c": 17.353}, "sites": [["Fe", "6c", 0, 0, 0.1665], ["Cl", "18f", 0.0006, 0.3556, 0.4212]], "relaxed_in": "r²SCAN+U+rVV10 (U = 2.5 eV on Fe)", "starting_structure": "a measured one from the Crystallography Open Database"}, "ground_state": {"method": "r²SCAN+U+rVV10", "program": "dft", "energy_above_hull_meV_per_atom": 0, "magnetic_order": "antiferromagnetic"}, "notes_on_the_results": {"notes": ["Of the 4.27 that the ions add to the mean permittivity, 1.95 comes from the vibration at 143 cm⁻¹ (kinetic energy 72% Cl and 28% Fe), 1.35 from that at 246 cm⁻¹ (66% Cl and 34% Fe) and 0.81 from that at 216 cm⁻¹ (96% Cl). The polar vibrations' mean frequency, weighted by what each adds and taken over inverse squares, is 177 cm⁻¹.", "The lowest optical vibration's kinetic energy is 100% Cl, and the highest one's 59% Fe and 41% Cl.", "The structure's symmetry forbids piezoelectricity.", "For comparison, the crystal was relaxed again and calculated wholly in PBEsol, with a U of 3.5 eV on Fe, without dispersion forces. Its volume there is 7.1% larger. Its gap on the k-mesh is then 1.58 eV. That gives a mean electronic permittivity of 4.41 and a static one of 8.85, with the lowest vibration at 86 cm⁻¹. That relaxation, and any run in PBEsol with phonons or Berry phases, count in this record's times, but not in its values."]}, "run_times": {"this_property": ["r²SCAN+U+rVV10 finite-difference Γ-point phonons with their ground state (16 atoms, 49 k-points, spin-polarised): 2.1 min on 16 vCPUs (AMD EPYC).", "r²SCAN+U+rVV10 single point with Berry-phase polarisation, 9 runs (16 atoms, 5×5×5 k-mesh, spin-polarised): 11 to 40 s each on 16 vCPUs (AMD EPYC), summing to 5.1 min.", "HSE06 single point (16 atoms, 16 k-points, spin-polarised): 32 s on 16 vCPUs (AMD EPYC).", "HSE06 DFPT permittivity and Born charges with their ground state (16 atoms, 16 k-points, further k-points of its own for the field's response, spin-polarised): 3.3 min on 32 vCPUs (AMD EPYC).", "PBEsol+U single point (16 atoms, 32 k-points, spin-polarised): 13 s on 4 vCPUs (AMD EPYC).", "PBEsol+U relaxation, 3 runs (16 atoms, spin-polarised): from 6 s (32 k-points, 2 steps) to 11 s (100 k-points, 2 steps) on 16 vCPUs (AMD EPYC), summing to 28 s.", "PBEsol+U single point with band energies, 3 runs (16 atoms, 100 k-points, spin-polarised): from 9 s (bands at 15 k-points) to 15 s (bands at 50 k-points) on 16 vCPUs (AMD EPYC), summing to 38 s.", "PBEsol+U DFPT Γ-point phonons, permittivity and Born charges with their ground state (16 atoms, 49 k-points, further k-points of its own for the field's response, spin-polarised): 74 s on 16 vCPUs (AMD EPYC).", "Together these used 4.4 vCPU-hours."]}}